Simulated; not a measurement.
{"formula": "La2CuAg3", "space_group": "Fmmm", "property": "optical response and colour of a metal", "method": {"name": "r²SCAN", "program": "dft", "known_error": "In our tests on 21 metals, its reflectance near 633 nm missed the measured one by 4 percentage points in the median, but by 19 to 28 in copper, TiN and AuAl₂, and in an earlier test by 38 in VN."}, "notes": ["The spectrum is that of independent particles, without local fields or spin–orbit coupling. The free electrons' damping isn't calculated, but taken as 0.1 eV. The transitions between bands are smeared by 0.1 eV, and their lifetimes, which would smooth peaks and dips, are left out.", "A reflectance is a flat surface's at normal incidence, and the colour is that of its mirror reflection in daylight. They and ε are means over polarisations. The film is free-standing and has that mean ε, and the sunlight is AM1.5G. The sphere is far smaller than the wavelength, and a value for a range is a mean over photon energy.", "r²SCAN puts the filled d bands of Ag too high, so any transitions from them begin too low, in a true metal by some tenths of an eV. r²SCAN misplaces the f levels of La, so the transitions from or to them are unreliable.", "The lowest plasmon is taken as the first energy at which ε₁ rises through zero with an ε₂ under 2, or under 5 if that zero is sharp. The strongest peak of energy loss can lie far higher. Over 8 eV ε₁ often grazes zero, so the plasmon can be many eV wide, and another zero could have counted. Its energy hasn't been tested against measurement."], "structure": {"cell": {"a": 7.604, "b": 9.325, "c": 16.161}, "sites": [["La", "8f", 0.25, 0.25, 0.25], ["La", "8g", 0.25, 0, 0], ["Cu", "8i", 0, 0, 0.1666], ["Ag", "8i", 0, 0, 0.3287], ["Ag", "16m", 0, 0.243, 0.0854]], "relaxed_in": "r²SCAN", "starting_structure": "a calculated one from the Alexandria database"}, "values": {"unscreened_plasma_energy_of_free_electrons_eV": 4.51, "least_unscreened_plasma_energy_over_polarisations_eV": 3.72, "polarisation_of_plasmon_and_onset": "along c", "lowest_plasmon_eV": 10.7, "interband_onset_eV": null, "reflectance_percent": {"450 nm": 46, "550 nm": 57, "633 nm": 69, "650 nm": 72}, "permittivity_at_633_nm": {"ε1": -8.9, "ε2": 7.4}, "interband_ε2": {"0.5 eV": 45, "0.75 eV": 44, "1 eV": 52, "1.25 eV": 41, "1.5 eV": 16, "2 eV": 7.1, "3 eV": 6.4, "5 eV": 4.2}, "plasmonic_quality_−ε1/ε2_at_633_nm": 1.2, "colour_CIELAB": {"L*": 81, "a*": 2, "b*": 11, "C*": 11}, "sunlight_absorbed_by_an_opaque_piece_percent": 32, "daylight_through_a_10_nm_film_percent": 44, "width_of_hyperbolic_range_eV": 0.0, "absorption_of_a_small_sphere_in_water_um2_per_um3": {"400 to 700 nm": 33, "700 to 1350 nm": 3.3}, "mean_interband_ε2_from_800_to_2500_nm": 41}, "ground_state": {"method": "r²SCAN", "program": "dft", "energy_above_hull_meV_per_atom": 24, "magnetic_order": "none"}, "notes_on_the_results": {"notes": ["The free electrons' plasma energy is 4.51 eV (3.7 along a, 4.8 along b and 4.9 along c). The plasmon is given for light polarised along c, where the crystal conducts best. That polarisation's ε₁ first rises through zero at 4.42 eV, but with an ε₂ of 3.8 that is too damped to count as a plasmon. With such a loss a zero counts only if its width is under a fifth of its energy, and this one's width is 1.55 eV. The lowest zero that is sharp, or has little loss, is the plasmon at 10.70 eV.", "Up to 8 eV, the mean ε₂ of the transitions between bands has local peaks of 52 at 1.0 eV and 6.4 at 5.8 eV. For light polarised along c, the ε₂ of the transitions between bands is already over 1 at 0.3 eV, the lowest energy that is looked at, so no onset is given. A clear window, in which it stays under 1 just above the plasmon, is looked for only where the plasmon lies under 5 eV.", "At 633 nm, by axis, ε is −6.7 + 8.3i along a, −10 + 6.9i along b and −10 + 6.9i along c. Depending on the polarisation, it reflects 61% along a, 73% along b and 73% along c, a contrast of 12 points.", "Between 0.5 and 5 eV, a small sphere of it in water absorbs with its most prominent peak at 4.28 eV, where its cross-section for each volume is 73 μm² per μm³ and ε is −0.67 + 4.1i for the polarisation that absorbs most. The sphere's plasmon needs ε₁ near −3.5 and a small ε₂.", "From 4.40 eV to 5.91 eV, ε₁ is negative for one polarisation and positive for another, and that is the widest of several such stretches. But to count as hyperbolic it has to be larger in size than ε₂ in both, and no such range is 0.05 eV wide. Within that stretch it comes nearest at 4.82 eV, where ε is −0.98 + 4.8i along a, 0.76 + 3.7i along b and 0.76 + 4.0i along c."]}, "run_times": {"this_property": ["r²SCAN single point with independent-particle optics (12 atoms, 245 k-points, 228 bands, k·p interpolation between the k-points): 4.8 min on 4 vCPUs (Intel Xeon)."]}}